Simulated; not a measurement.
{"series": "Binding of C₃H₄N₂, to give M(II) with 3 × imidazole, at a net charge of +2", "what_changes": "the element M", "about": "These values are gathered from the members' own records, and the series may have further members that aren't given here. A pair of members is compared in the methods that have both. The methods disagree on it if two put it in opposite orders, each by more than any stated margin, and it's otherwise too close to tell if one is within that margin. Signs are counted likewise. A percentage is null where the mean size is within the margin. Agreement between methods doesn't show that they're right.", "quantities": [{"quantity": "log₁₀ K of binding, with 12 outer waters", "methods_and_checks": ["Single points in def2-TZVPD and SMD water, with any CCSD(T) in a local approximation (DLPNO) and near its basis limit, on B3LYP-D4's structures and vibrations of the lowest forms that a learned potential proposed, at 25 °C. Any CCSD(T) has ωB97M-V's outer waters. All methods share their arrangements, which scatter by about 6 kJ/mol a solute, so small differences between members may be chance. Against 553 binding constants that were measured, or follow from measured constants, ωB97M-V's values with 12 outer waters were 2.5 powers of ten off on average (50% of their mean size), with a mean error of +1.8. The other methods' average misses were: PBE0-D3(BJ) 3.3, r²SCAN-D4 2.9, CCSD(T) 2.5 (on 131). Between like-charged cases that differ only in the ion or the ligand, the 2741 changes were off by 67% of their measured mean size, and 92% of the 1754 of a power of ten or more had the right sign. Within one oxidation state, the 2708 changes were off by 67% of their measured mean size, and 92% of the 1736 of a power of ten or more had the right sign. The check of ωB97M-V, whose marks were 2 powers of ten, 50% and 85%, was missed."], "members": [{"member": "Co", "note": "[Co(C₃H₄N₂)₂(H₂O)₄]²⁺ + C₃H₄N₂ ⇌ [Co(C₃H₄N₂)₃(H₂O)₃]²⁺ + H₂O.", "ωB97M-V": 2.8, "PBE0-D3(BJ)": 3.5, "r²SCAN-D4": 2.7}, {"member": "Ni", "note": "[Ni(C₃H₄N₂)₂(H₂O)₄]²⁺ + C₃H₄N₂ ⇌ [Ni(C₃H₄N₂)₃(H₂O)₃]²⁺ + H₂O.", "ωB97M-V": 2.5, "PBE0-D3(BJ)": 2.2, "r²SCAN-D4": 2.3}, {"member": "Cu", "note": "[Cu(C₃H₄N₂)₂(H₂O)₃]²⁺ + C₃H₄N₂ ⇌ [Cu(C₃H₄N₂)₃(H₂O)₂]²⁺ + H₂O.", "ωB97M-V": 4.3, "PBE0-D3(BJ)": 4.8, "r²SCAN-D4": 3.6}, {"member": "Zn", "note": "[Zn(C₃H₄N₂)₂(H₂O)₄]²⁺ + C₃H₄N₂ ⇌ [Zn(C₃H₄N₂)₃(H₂O)₃]²⁺ + H₂O.", "ωB97M-V": 3.3, "PBE0-D3(BJ)": 4.0, "r²SCAN-D4": 2.8}], "agreement": {"margin": 0.5, "all methods": {"on_each_member's_sign": {"agree": 4, "disagree": 0}, "on_each_pair's_order": {"agree": 3, "disagree": 0, "too_close_to_tell": 3}}, "PBE0-D3(BJ) against ωB97M-V": {"on_each_member's_sign": {"agree": 4, "disagree": 0}, "on_each_pair's_order": {"agree": 4, "disagree": 0, "too_close_to_tell": 2}, "mean_difference": 0.4, "mean_absolute_difference_as_percent_of_the_mean_size": 17.1, "mean_absolute_difference_in_changes_between_members_as_percent_of_their_mean_size": 54.2}, "r²SCAN-D4 against ωB97M-V": {"on_each_member's_sign": {"agree": 4, "disagree": 0}, "on_each_pair's_order": {"agree": 3, "disagree": 0, "too_close_to_tell": 3}, "mean_difference": -0.375, "mean_absolute_difference_as_percent_of_the_mean_size": 11.6, "mean_absolute_difference_in_changes_between_members_as_percent_of_their_mean_size": 35.6}}}, {"quantity": "log₁₀ K of binding, with no outer waters", "methods_and_checks": ["Single points in def2-TZVPD and SMD water, with any CCSD(T) in a local approximation (DLPNO) and near its basis limit, on B3LYP-D4's structures and vibrations of the lowest forms that a learned potential proposed, at 25 °C. Each species' form was chosen by ωB97M-V, allowing for outer waters, and so needn't be its lowest without them, or in another method. Against 553 binding constants that were measured, or follow from measured constants, ωB97M-V's values with no outer waters were 9.3 powers of ten off on average (185% of their mean size), with a mean error of +9.3. The other methods' average misses were: PBE0-D3(BJ) 10.0, r²SCAN-D4 10.1, LC-ωPBE-D3(BJ) 10.4, CCSD(T) 9.1 (on 188). Between like-charged cases that differ only in the ion or the ligand, the 2741 changes were off by 121% of their measured mean size, and 93% of the 1754 of a power of ten or more had the right sign. Within one oxidation state, the 2708 changes were off by 120% of their measured mean size, and 93% of the 1736 of a power of ten or more had the right sign. The check of ωB97M-V, whose marks were 2 powers of ten, 50% and 85%, was missed."], "members": [{"member": "Co", "note": "[Co(C₃H₄N₂)₂(H₂O)₄]²⁺ + C₃H₄N₂ ⇌ [Co(C₃H₄N₂)₃(H₂O)₃]²⁺ + H₂O.", "ωB97M-V": 1.6, "PBE0-D3(BJ)": 1.9, "r²SCAN-D4": 1.4, "LC-ωPBE-D3(BJ)": 2.6}, {"member": "Ni", "note": "[Ni(C₃H₄N₂)₂(H₂O)₄]²⁺ + C₃H₄N₂ ⇌ [Ni(C₃H₄N₂)₃(H₂O)₃]²⁺ + H₂O.", "ωB97M-V": 2.2, "PBE0-D3(BJ)": 2.1, "r²SCAN-D4": 1.9, "LC-ωPBE-D3(BJ)": 2.9}, {"member": "Cu", "note": "[Cu(C₃H₄N₂)₂(H₂O)₄]²⁺ + C₃H₄N₂ ⇌ [Cu(C₃H₄N₂)₃(H₂O)₂]²⁺ + 2 H₂O.", "ωB97M-V": 5.5, "PBE0-D3(BJ)": 6.5, "r²SCAN-D4": 5.9, "LC-ωPBE-D3(BJ)": 8.0}, {"member": "Zn", "note": "[Zn(C₃H₄N₂)₂(H₂O)₄]²⁺ + C₃H₄N₂ ⇌ [Zn(C₃H₄N₂)₃(H₂O)₃]²⁺ + H₂O.", "ωB97M-V": 2.8, "PBE0-D3(BJ)": 3.0, "r²SCAN-D4": 2.5, "LC-ωPBE-D3(BJ)": 3.8}], "agreement": {"margin": 0.5, "all methods": {"on_each_member's_sign": {"agree": 4, "disagree": 0}, "on_each_pair's_order": {"agree": 5, "disagree": 0, "too_close_to_tell": 1}}, "PBE0-D3(BJ) against ωB97M-V": {"on_each_member's_sign": {"agree": 4, "disagree": 0}, "on_each_pair's_order": {"agree": 5, "disagree": 0, "too_close_to_tell": 1}, "mean_difference": 0.35, "mean_absolute_difference_as_percent_of_the_mean_size": 13.2, "mean_absolute_difference_in_changes_between_members_as_percent_of_their_mean_size": 27.6}, "r²SCAN-D4 against ωB97M-V": {"on_each_member's_sign": {"agree": 4, "disagree": 0}, "on_each_pair's_order": {"agree": 5, "disagree": 0, "too_close_to_tell": 1}, "mean_difference": -0.1, "mean_absolute_difference_as_percent_of_the_mean_size": 9.9, "mean_absolute_difference_in_changes_between_members_as_percent_of_their_mean_size": 17.9}, "LC-ωPBE-D3(BJ) against ωB97M-V": {"on_each_member's_sign": {"agree": 4, "disagree": 0}, "on_each_pair's_order": {"agree": 5, "disagree": 0, "too_close_to_tell": 1}, "mean_difference": 1.3, "mean_absolute_difference_as_percent_of_the_mean_size": 43.0, "mean_absolute_difference_in_changes_between_members_as_percent_of_their_mean_size": 43.9}}}, {"quantity": "the product's shortest bond from the centre to that ligand, in Å", "methods_and_checks": ["B3LYP-D4 in C-PCM water, with no outer waters. Each species' form was chosen by ωB97M-V, allowing for outer waters, and so needn't be its lowest without them, or in another method."], "members": [{"member": "Co", "note": "In [Co(C₃H₄N₂)₃(H₂O)₃]²⁺.", "B3LYP-D4": 2.087}, {"member": "Ni", "note": "In [Ni(C₃H₄N₂)₃(H₂O)₃]²⁺.", "B3LYP-D4": 2.061}, {"member": "Cu", "note": "In [Cu(C₃H₄N₂)₃(H₂O)₂]²⁺.", "B3LYP-D4": 1.986}, {"member": "Zn", "note": "In [Zn(C₃H₄N₂)₃(H₂O)₃]²⁺.", "B3LYP-D4": 2.088}]}]}